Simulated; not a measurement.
{"formula": "LiCd2GaO4", "space_group": "I-4", "property": "spin–orbit splittings at the band edges", "method": {"name": "r²SCAN with spin–orbit coupling", "program": "dft", "known_error": "In our tests on 11 semiconductors with no atom heavier than tellurium, r²SCAN's split-off energies were typically 5% under the measured ones (in Carrier and Wei, arXiv:cond-mat/0403409), while its gaps are usually too narrow, and its spin splittings have had only one test against measurement (Sakano et al., arXiv:1205.3005)."}, "notes": ["The bands, and so the gap, were made self-consistent with spin–orbit coupling, with no atom moved.", "The remaining notes are on the crystal's structure and ground state.", "The gap of an oxide of Zn, Cd, In or tetravalent Sn in r²SCAN is often half the real one."], "values": {"r²SCAN_gap_without_the_coupling_eV": 1.53, "r²SCAN_gap_with_the_coupling_eV": 1.53, "valence_top_at": "Γ", "conduction_bottom_at": "Γ", "valence_spin_splitting_meV": 0, "valence_spin_splitting_coefficient_α_eV_Å": "under 0.05", "conduction_spin_splitting_meV": 0, "conduction_spin_splitting_coefficient_α_eV_Å": "under 0.05"}, "structure": {"cell": {"a": 4.797, "c": 9.195}, "sites": [["Li", "2a", 0, 0, 0], ["Cd", "2b", 0, 0, 0.5], ["Cd", "2c", 0, 0.5, 0.25], ["Ga", "2d", 0, 0.5, 0.75], ["O", "8g", 0.201, 0.2618, 0.8697]], "relaxed_in": "r²SCAN", "starting_structure": "a calculated one from the Alexandria database"}, "ground_state": {"method": "r²SCAN", "program": "dft", "energy_above_hull_meV_per_atom": 64, "magnetic_order": "none"}, "notes_on_the_results": {"notes": ["Without the coupling, the valence edge at Γ has three levels within 108 meV. With it, the second pair of levels there lies 108 meV lower than the first, and the third 112 meV lower. The closest fit to one threefold level has a split-off energy of 6.9 meV. That doesn't count as a value, since unrelated levels can fit so small an energy by chance.", "Without the coupling, the conduction edge isn't a threefold level that lies clear of the other bands, so it gets no split-off energy.", "Spins at the valence edge: the band's two branches lie within 1 meV of each other. Near Γ they have no splitting that is linear in k, or one with a coefficient under 0.05 eV Å. The fit gives about 0.030, which is too small to be resolved here.", "Spins at the conduction edge: the band's two branches lie within 1 meV of each other. Near Γ they have no splitting that is linear in k, or one with a coefficient under 0.05 eV Å. The fit gives about 0.009, which is too small to be resolved here."]}, "run_times": {"this_property": ["r²SCAN+SOC single point with band energies (8 atoms, 5×5×5 k-mesh, with a search for the band edges over many further k-points): 17 s on 16 vCPUs (AMD EPYC)."]}}